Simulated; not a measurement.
{"property": "capture of carriers at a defect's level", "host": "bixbyite In₂O₃", "formula": "In2O3", "space_group": "Ia-3", "defect": "a vacancy of In next to a vacancy of O", "symbol": "v_In–v_O", "level": "(0/-1)", "lies_on": "site 2 of In's 2 kinds (6 O at a mean 2.19 Å in the crystal)", "series": ["Capture at the levels of v_In–v_O in bixbyite In₂O₃", "Capture at the (0/-1) level of v_In in bixbyite In₂O₃, alone and with a neighbouring defect", "Capture at the (0/-1) level of v_O in bixbyite In₂O₃, alone and with a neighbouring defect"], "method": "Every value is calculated by DFT, and not measured, in our plane-wave PAW DFT code. Each is under its method's name: the screened hybrid HSE06; DD-r²SCAN, which is r²SCAN with a share of 1/ε∞ = 0.232 of unscreened exact exchange; the middle-range hybrid HISS; or plain r²SCAN, whose gap is too narrow. The cell has 160 sites, on r²SCAN's lattice, with one mean-value k-point and smooth cutoffs centred on 510 eV (HSE06 and HISS) and 540 eV (DD-r²SCAN and r²SCAN). Each charge's start came from a search of many sites, shapes and spins in r²SCAN and HSE06, on an earlier build. HSE06 relaxed those starts. To find two states that a downhill path joins, one charge's structure is then given the other charge and relaxed. Each method relaxed both states at those spins, and followed each along the line through the minima, with closed shells kept unpolarised. Lower electronic states were searched for at both minima's structures, and not at the other points. The points take a looser SCF tolerance than the default, which moved a test's energy by under 0.2 meV. Where the carrier leaves its orbital on the defect, the difference of the two curves is extended as a straight line. Levels have Kumagai and Oba's correction (Phys. Rev. B 89, 195205), and count from that method's own band edges. The ions beyond the cell are added, as a second vibration that a point charge displaces, to the relaxation energies, Huang–Rhys factors, light, barriers and cross-sections. Cross-sections follow Alkauskas, Yan and Van de Walle (Phys. Rev. B 90, 075202), on each method's anharmonic curves. All take HSE06's electron–phonon coupling with the bands within 26 meV of the edge, uncorrected for the cell's charge, and a point charge's Sommerfeld factor at HSE06's harmonic mean mass. That analysis is by our own code. There is no spin–orbit coupling, dispersion term, vibrational entropy or narrowing of the gap by vibrations.", "lab_check": {"result": "This kind missed most of the marks that were set before it was compared with measurements. Only its levels passed. The figures are HSE06's, mostly for Si, Ge and GaN, and no gate oxide or silicon nitride was checked.", "levels": "Passed in HSE06 and DD-r²SCAN, and missed in the other two. 55 of 57 were found, and missed by 0.13 eV on average (10% of the gap), and by up to 0.67. DD-r²SCAN's missed by 0.13, HISS's by 0.18 and r²SCAN's by 0.28. Differences within a host missed by 0.14 eV, which is 90% of their mean size, though those over 0.2 eV had the right sign in 93% of pairs. The only three in oxides (Ga₂O₃ and ZnO) were all about 0.4 eV too shallow (34 to 71% of their depth). HSE06's gaps of GaN and AlN are 8% too narrow, and the other hybrids' 5 to 16% too wide. Oxides' gaps may be further off.", "relaxation_energies": "Missed. 20 were too large by 0.17 eV on average (53% of the measured mean), as an offset and not a factor, and the other hybrids' were larger still. In GaN about 0.07 eV of that comes from how the measured ones are defined. Changes within a host were good to 28%, and those over 0.1 eV had the right sign in 96% of pairs. Ten phonon energies were 37% too low, largely as they leave out the ions beyond the cell.", "light": "Missed. All 16 energies were too low, by 0.45 eV on average (17%; DD-r²SCAN's missed by 12% and HISS's by 11%) and by up to 1.3 in ZnO, though changes over 0.2 eV within a host all had the right sign. Ten widths in GaN were within 11% on average, but their order was unreliable.", "cross_sections": "Missed badly. 30 of 44 got a value. The 16 that release under three times their relaxation energy were off by a median factor of 10, and by up to 10⁵. The other 14 were off by a median factor of about 6,000, and by up to 10¹⁰ or more, nearly all too low, as were all 7 at attractive centres.", "barriers": "Missed. The cross-sections' own had a value for only 11, which missed by 0.02 eV on average, or as much as their size. Of the 16 classical barriers on the curves, 8 were under 0.1 eV, and the rest were 0.12 to 2.3 eV. So a high barrier or a small cross-section here doesn't show that the real capture is slow."}, "known_error": "A random sample, of 69 levels of 25 defects, was repeated in HSE06 in a cell about twice as large, at one k-point. In gaps over 2 eV the levels moved by 0.3% of the gap on average, the relaxation energies by 1.5% of their mean and the barriers by 5% of theirs. In narrower gaps those were 1.3%, 7% and 27%, the last mostly in a few cases. Cross-sections typically moved under twofold, but at worst by over 10⁵ (in Ge). By the later, fuller set of those repeats, about one in nine distances between the minima, and one in seven Huang–Rhys factors, moved by 10% or more. Searching 26 crossings in all coordinates changed their barriers by about 20% of their mean, and lowered 5 by over 0.1 eV. In a small cell, VASP's HSE06 repeated 172 sums of the two relaxation energies to 0.3% of their mean in the wider gaps, and to 0.5% in the narrower. In one more it ended in another electronic state, and was 55% higher. A barrier that rests on an extended curve is rough. Searching 61 defects again, with three times the random moves, found a lower state at 7 of their 183 stable charges (4%).", "definitions": "Q is the mass-weighted distance along the straight line from the higher charge's minimum (x = 0) to the lower's (x = 1). A charge's relaxation energy is its energy at the other's structure above its own minimum. Its phonon energy is from the cell's curvature along Q about that minimum, and its Huang–Rhys factor counts the phonons in its relaxation. A barrier on the curves is the least classical energy at which the two states meet, with the carrier at its band's edge. Tunnelling or a crossing off the line can make a real activation energy far lower, and a repulsive centre's field adds to it. Marcus's is (released − λ)²/4λ, for the mean relaxation energy λ, where the two are within twofold. A capture is inverted if it releases more than the final charge's relaxation energy. Light's energies are vertical ones, between the level and that band's edge. They're given where they lie in the gap and both charges keep the carrier on the defect, and don't show that it glows. A width is at half height, for a Gaussian. It takes one vibration along the line for all those in the cell, and so is narrower than they would give wherever soft and stiff ones both take part. A cross-section is for direct capture by many phonons alone, into one final structure, and is the coefficient over √(3kT/m), with the density-of-states mass. It leaves out capture through excited or hydrogen-like states, other vibrations, Auger capture and light, so a real one can be far larger. The carrier is taken to be in its band, though many oxides trap holes by themselves. A host's atom between the sites, with an empty site beside it, has sometimes just swung aside by about 1 Å, with its bonds whole. A small v is a vacancy.", "notes_with_values_in_HSE06_unless_they_name_another_method": ["In this host HSE06 traps a hole with no defect, about 0.12 eV from its band's edge. So a defect binds one only by as much as its level is deeper than that.", "Some of these results are doubtful; see the notes after them."], "band_gap_eV": {"HSE06": 2.6, "DD-r²SCAN": 3.52, "HISS": 3.55, "r²SCAN": 1.67}, "level_above_valence_band_eV": {"HSE06": 1.4, "DD-r²SCAN": 1.99, "HISS": 1.94, "r²SCAN": 0.75}, "distance_between_the_minima_u½Å": {"HSE06": 3.18, "DD-r²SCAN": 3.27, "HISS": 3.4, "r²SCAN": 2.61}, "longest_move_of_an_atom_Å": {"HSE06": 0.16, "DD-r²SCAN": 0.17, "HISS": 0.18, "r²SCAN": 0.14}, "part_of_each_relaxation_energy_from_ions_beyond_the_cell_eV": 0.22, "states": [{"charge": 0, "net_spin_μB": 1, "structure_in_HSE06": "A 6-fold site of In is empty. A 4-fold site of O is empty. The two empty sites are 2.14 Å apart.", "relaxation_energy_eV": {"HSE06": 0.98, "DD-r²SCAN": 1.15, "HISS": 1.27, "r²SCAN": 0.52}, "phonon_energy_meV": {"HSE06": 26, "DD-r²SCAN": 26, "HISS": 27, "r²SCAN": 23}, "Huang_Rhys_factor": {"HSE06": 32.0, "DD-r²SCAN": 38.0, "HISS": 42.0, "r²SCAN": 16.0}}, {"charge": -1, "net_spin_μB": 0, "structure_in_HSE06": "A 6-fold site of In is empty. A 4-fold site of O is empty. The two empty sites are 2.14 Å apart.", "relaxation_energy_eV": {"HSE06": 1.18, "DD-r²SCAN": 1.25, "HISS": 1.34, "r²SCAN": 0.88}, "phonon_energy_meV": {"HSE06": 30, "DD-r²SCAN": 30, "HISS": 30, "r²SCAN": 30}, "Huang_Rhys_factor": {"HSE06": 35.0, "DD-r²SCAN": 37.0, "HISS": 40.0, "r²SCAN": 25.0}}], "electron_capture": {"reaction": "v_In–v_O(0) + e⁻ → v_In–v_O(-1)", "centre": "neutral", "energy_released_eV": {"HSE06": 1.21, "DD-r²SCAN": 1.53, "HISS": 1.61, "r²SCAN": 0.92}, "barrier_on_the_curves_eV": {"HSE06": 0.0, "DD-r²SCAN": 0.01, "HISS": 0.01, "r²SCAN": 0.0}, "Marcus's_barrier_eV": {"HSE06": 0.0, "DD-r²SCAN": 0.02, "HISS": 0.02, "r²SCAN": 0.02}, "emitted_light_eV": {"DD-r²SCAN": 0.28, "HISS": 0.27}, "absorbed_light_that_frees_the_carrier_eV": {"HSE06": 2.18, "DD-r²SCAN": 2.68, "HISS": 2.88, "r²SCAN": 1.44}, "doubts_on_the_cross_section": "The coupling along the line is very weak, as it is where symmetry forbids it, so other vibrations, or a band just past the edge, may carry the capture.", "direct_multiphonon_cross_section_at_300_K_cm²": {"HSE06": 4.3e-17, "DD-r²SCAN": 3.2e-17, "HISS": 3.5e-17, "r²SCAN": 3.1e-17}, "its_range_among_the_hybrids_in_decades": 0.1, "in_HSE06": {"coupling_eV_per_u½Å": 0.0019, "coupling_taken_at": "v_In–v_O(-1)", "Sommerfeld_factor_at_300_K": 1.0, "coefficient_at_300_K_cm³_per_s": 1.1e-09, "cross_section_cm²": {"150 K": 7.3e-17, "450 K": 3e-17}, "its_activation_energy_near_300_K_eV": -0.02}}, "hole_capture": {"reaction": "v_In–v_O(-1) + h⁺ → v_In–v_O(0)", "centre": "attractive", "energy_released_eV": {"HSE06": 1.4, "DD-r²SCAN": 1.99, "HISS": 1.94, "r²SCAN": 0.75}, "barrier_rests_on_an_extended_curve_in": "HSE06, DD-r²SCAN, HISS and r²SCAN", "barrier_on_the_curves_eV": {"HSE06": 0.08, "r²SCAN": 0.04}, "Marcus's_barrier_eV": {"HSE06": 0.02, "DD-r²SCAN": 0.13, "HISS": 0.08, "r²SCAN": 0.0}, "emitted_light_eV": {"HSE06": 0.42, "DD-r²SCAN": 0.84, "HISS": 0.66, "r²SCAN": 0.23}, "its_width_at_0_K_eV": {"DD-r²SCAN": 0.45, "HISS": 0.49}, "absorbed_light_that_frees_the_carrier_eV": {"HSE06": 2.58, "DD-r²SCAN": 3.24, "HISS": 3.28, "r²SCAN": 1.63}, "doubts_on_the_cross_section": "A value over 8.5e-15 cm² passes what s-wave scattering allows at 300 K, so it only shows that the capture is very fast.", "direct_multiphonon_cross_section_at_300_K_cm²": {"HSE06": 3.8e-14, "DD-r²SCAN": 1.3e-15, "HISS": 1.5e-14, "r²SCAN": 8.3e-14}, "its_range_among_the_hybrids_in_decades": 1.5, "in_HSE06": {"coupling_eV_per_u½Å": 0.01, "coupling_taken_at": "v_In–v_O(0)", "Sommerfeld_factor_at_300_K": 33.0, "coefficient_at_300_K_cm³_per_s": 2e-07, "cross_section_cm²": {"150 K": 4.8e-14, "450 K": 3.7e-14}, "its_activation_energy_near_300_K_eV": 0.0}}, "agreement_between_methods": {"the_level_lies": {"in the gap's upper half": "HSE06, DD-r²SCAN and HISS", "in the gap's lower half": "r²SCAN"}, "the_lower_barrier_on_the_curves_is": {"the electron's": "HSE06, DD-r²SCAN and HISS", "neither, within 0.05 eV or both too high": "r²SCAN"}, "the_electron's_capture_is": {"inverted": "HSE06, DD-r²SCAN, HISS and r²SCAN"}, "the_hole's_capture_is": {"inverted": "HSE06, DD-r²SCAN, HISS and r²SCAN"}, "range_of_λ_among_the_hybrids_as_percent_of_its_mean": 19}, "atoms_in_HSE06": {"orbital_that_takes_the_carrier": "By Löwdin's projections at x = 0.5 and one k-point, which can make like atoms differ, it has 78% on O4 (mostly p) and 6% on O9 (mostly p), and 3% on the half of the atoms that is furthest from the defect.", "bonds_and_near_distances_that_change_most_Å_from_0_to_-1": ["In4–O4 2.283 → 2.097", "In5–O4 2.254 → 2.088", "In6–O4 2.172 → 2.054", "In6–O11 2.190 → 2.289", "In4–O10 2.191 → 2.288", "O4–O1 2.991 → 3.086", "In7–O9 2.234 → 2.141", "O4–O5 3.065 → 3.154", "O1–O3 3.565 → 3.642"], "shortest_distances_between_a_vacancy's_neighbours_Å": ["O–O 2.99 → 3.09 (2.81 in the perfect crystal)", "O–O 3.06 → 3.08 (2.83 in the perfect crystal)", "O–O 3.06 → 3.08 (2.81 in the perfect crystal)", "O–O 3.07 → 3.15 (2.81 in the perfect crystal)", "O–O 3.12 → 3.15 (2.83 in the perfect crystal)", "O–O 3.56 → 3.64 (3.30 in the perfect crystal)"], "columns": "atom | place at x = 0, in Å from the defect's middle | move to x = 1, in Å | moments at x = 0 and 1, in μB | Bader charges likewise", "nearest_atoms": ["O1 | 0.83 1.51 -1.73 | 0.06 -0.03 0.04 | 0.02 0.00 | -1.27 -1.28", "In1 | 2.23 0.54 2.12 | 0.01 0.00 0.00 | 0.00 0.00 | 1.92 1.92", "O2 | -1.97 -1.07 0.77 | 0.00 -0.01 0.00 | 0.00 0.00 | -1.29 -1.29", "In2 | -0.53 -1.78 2.05 | 0.00 0.00 0.00 | 0.00 0.00 | 1.92 1.92", "O3 | -1.67 -0.97 -2.27 | -0.03 -0.04 -0.02 | 0.01 0.00 | -1.28 -1.28", "O4 | -2.10 2.09 -1.83 | -0.03 -0.01 -0.07 | 0.86 0.00 | -0.76 -1.30", "In3 | 2.26 -2.23 -0.32 | 0.00 0.00 0.00 | 0.00 0.00 | 1.92 1.92", "O5 | -1.67 1.95 1.20 | -0.01 0.01 0.02 | 0.01 0.00 | -1.28 -1.29", "O6 | 0.74 -3.08 0.95 | 0.00 0.00 0.00 | 0.00 0.00 | -1.31 -1.31", "O7 | 3.35 -0.89 0.99 | 0.00 0.00 0.00 | 0.00 0.00 | -1.30 -1.30", "O8 | 1.12 -0.93 3.18 | 0.00 0.00 0.00 | 0.00 0.00 | -1.30 -1.30", "In4 | -2.94 0.40 -3.12 | 0.02 0.09 0.10 | 0.01 0.00 | 1.98 1.98", "In5 | -0.33 2.65 -3.10 | -0.10 -0.05 0.12 | 0.01 0.00 | 1.97 1.97", "In6 | -2.95 3.02 -0.06 | 0.05 -0.07 -0.14 | 0.01 0.00 | 1.98 1.97", "O9 | -3.87 4.07 -1.72 | -0.08 0.09 0.00 | 0.06 0.00 | -1.29 -1.30", "O10 | -3.98 -0.97 -4.48 | 0.02 0.02 0.02 | 0.00 0.00 | -1.31 -1.31", "O11 | -4.39 4.23 1.05 | 0.03 -0.02 -0.03 | 0.00 0.00 | -1.31 -1.32", "In7 | -5.11 5.52 -0.55 | -0.01 0.00 0.00 | 0.00 0.00 | 1.97 1.97"]}, "curves_in_HSE06": {"columns": "x | Q in u½Å | the cell's energy in eV above its own minimum, of v_In–v_O(0) | of v_In–v_O(-1). Brackets mark a point that the curve leaves out, as one charge's electrons are changing their state there or before it, and a dash one that wasn't obtained.", "points": ["-1.87 | -5.94 | 2.591 | (5.684)", "-1.35 | -4.30 | 1.390 | (4.232)", "-0.87 | -2.77 | 0.591 | 2.949", "-0.42 | -1.32 | 0.137 | 1.821", "0.00 | 0.00 | 0.000 | 0.960", "0.25 | 0.79 | 0.051 | 0.557", "0.50 | 1.59 | 0.202 | 0.256", "0.75 | 2.38 | 0.447 | 0.066", "1.00 | 3.18 | 0.754 | 0.000", "1.37 | 4.34 | (1.123) | 0.154", "1.72 | 5.46 | – | 0.618", "2.06 | 6.56 | – | 1.420", "2.41 | 7.66 | – | 2.623"]}, "host_crystal": {"primitive_cell_Å": ["5.0785 5.0785 5.0785", "5.0785 -5.0785 -5.0785", "-5.0785 5.0785 -5.0785"], "supercell_matrix": [[-1, 1, 0], [-1, -1, -2], [-1, -2, -1]], "nearest_image_Å": 14.4, "means_over_directions_in_r²SCAN": {"optical_permittivity": 4.31, "static_permittivity": 10.5, "mean_longitudinal_optical_phonon_meV": 70}, "masses_of_one_band_and_valley_in_HSE06": {"electron": {"density_of_states": 0.22, "harmonic_mean": 0.22}, "hole": {"density_of_states": 5.0, "harmonic_mean": 4.4}}}, "notes_on_the_results": {"notes_with_values_in_HSE06_unless_they_name_another_method": ["v_In–v_O(0) is never the lowest charge (a negative U), by at least 0.09 eV: +2 and -1 are equal at 1.49 eV from the valence band's edge."]}, "run_times": ["HSE06 relaxation and search for lower electronic states in our DFT code, 3 runs (158 atoms): 21 to 41 s each on one H100.", "HSE06 in our DFT code: both charges' relaxations, the points of both curves, and the searches for lower electronic states (158 atoms): 222 s on one H100.", "HSE06 relaxation of the perfect supercell, and band edges in the primitive cell, in our DFT code (160 atoms): 18 s on one H200.", "HSE06 electron–phonon couplings with the band edges in our DFT code (158 atoms): 257 s on one H100.", "DD-r²SCAN in our DFT code: both charges' relaxations, the points of both curves, and the searches for lower electronic states (158 atoms): 270 s on one H100.", "DD-r²SCAN relaxation of the perfect supercell, and band edges in the primitive cell, in our DFT code (160 atoms): 17 s on one H100.", "HISS in our DFT code: both charges' relaxations, the points of both curves, and the searches for lower electronic states (158 atoms): 297 s on one H100.", "HISS relaxation of the perfect supercell, and band edges in the primitive cell, in our DFT code (160 atoms): 38 s on one H200.", "r²SCAN in our DFT code: both charges' relaxations, the points of both curves, and the searches for lower electronic states (158 atoms): 1,161 s on 32 vCPUs (AMD EPYC 9755).", "r²SCAN relaxation of the perfect supercell, and band edges in the primitive cell, in our DFT code (160 atoms): 28 s on 32 vCPUs (AMD EPYC)."]}